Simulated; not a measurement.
{"formula": "BaGdAuSe3", "space_group": "Cmcm", "property": "band gap", "method": {"name": "HSE06, without phonons or spin–orbit coupling, but for the values that name the coupling", "program": "dft", "known_error": "In our tests on 150 semiconductors to which it gave 1 to 4 eV, HSE06 missed the measured gap by 0.3 eV on average, and was up to about 1 eV too narrow in ionic ones."}, "notes": ["Whether the gap is direct is judged in the zone of the magnetic cell, which is twice as large as the crystal's primitive cell and folds its bands.", "That is with the moments along c, and is only an estimate, since a magnet's band edges may be other states in the two methods.", "The remaining notes are on the crystal's structure and ground state.", "r²SCAN+rVV10 can choose the wrong magnetic order, or give one to a crystal that really has none."], "structure": {"cell": {"a": 4.235, "b": 14.117, "c": 10.712}, "sites": [["Ba", "4c", 0, 0.2484, 0.25], ["Gd", "4a", 0, 0, 0], ["Au", "4c", 0, 0.5356, 0.25], ["Se", "4c", 0, 0.9208, 0.25], ["Se", "8f", 0, 0.3607, 0.5507]], "relaxed_in": "r²SCAN+rVV10", "starting_structure": "a measured one from the Crystallography Open Database"}, "values": {"band_gap_eV": 1.95, "gap_type": "indirect", "least_direct_gap_eV": 2.23, "band_gap_with_spin_orbit_eV": 1.9}, "ground_state": {"method": "r²SCAN+rVV10", "program": "dft", "energy_above_hull_meV_per_atom": 3, "band_gap_eV": 1.56, "band_gap_with_spin_orbit_eV": 1.5, "magnetic_order": "antiferromagnetic"}, "notes_on_the_results": {"notes": ["The gap with spin–orbit coupling is HSE06's, less the 0.05 eV that the coupling takes from the gap in r²SCAN+rVV10 on this structure."]}, "run_times": {"this_property": ["HSE06 single point with band energies (24 atoms, 12 k-points, bands at 6 k-points, spin-polarised): 64 s on 32 vCPUs (AMD EPYC).", "PBEsol+U single point (24 atoms, 4 k-points, spin-polarised): 19 s on 4 vCPUs (AMD EPYC).", "HSE06 single point (24 atoms, 12 k-points, spin-polarised): 4.0 min on 32 vCPUs (AMD EPYC).", "Together these used 2.7 vCPU-hours."]}}